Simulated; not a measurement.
{"formula": "MgRu2O6", "space_group": "P4_2/mnm", "property": "electronic permittivity and Born charges", "method": {"name": "HSE06 perturbation theory, with the ions held, on the structure from r²SCAN, in its magnetic order", "program": "dft", "known_error": "In our tests of HSE06 on 15 magnetic insulators, beside four in which it gave no value or didn't finish, the electronic permittivity was typically 6% from the measured one, and no crystal's mean error was much over 10%, except in two compounds of Eu, whose values were 20 and 51% too high, but no tested crystal had a moment on a 4d or 5d metal."}, "notes": ["The indices and the reflectance, at normal incidence, hold well below the gap and above the vibrations, and the polarisability is by Clausius and Mossotti's relation. A single permittivity is a mean over directions, and the single index and the reflectance follow from the mean electronic permittivity. The principal indices are listed lowest first, and the birefringence is their spread.", "Tensors have x along a and y in the plane of a and b, and a Born tensor is that of the atom at its site's listed position, with a row for each direction of the field. An element's sites are numbered in the structure's order.", "The structure's stability wasn't tested in HSE06.", "The remaining notes are on the crystal's structure and ground state.", "r²SCAN can choose the wrong magnetic order, or give one to a crystal that really has none."], "caution": "Some of these results are doubtful; see the notes after them.", "values": {"electronic_permittivity": 9.61, "refractive_index": 3.1, "principal_refractive_indices": [2.974, 2.974, 3.335], "birefringence": 0.361, "reflectance_below_the_gap": 0.262, "electronic_polarisability_Å3_per_formula_unit": 16.9, "electronic_permittivity_tensor": [[8.85, 0, 0], [0, 8.85, 0], [0, 0, 11.1]], "born_charges_e": [{"site": "Mg", "mean": 2.36, "tensor": [[2.15, 0.61, 0], [0.61, 2.15, 0], [0, 0, 2.77]]}, {"site": "Ru", "mean": 7.74, "tensor": [[7.13, 1.34, 0], [1.34, 7.13, 0], [0, 0, 8.94]]}, {"site": "O1", "mean": -2.69, "tensor": [[-1.55, -0.52, 0], [-0.52, -1.55, 0], [0, 0, -4.98]]}, {"site": "O2", "mean": -3.11, "tensor": [[-3.33, -2.02, 1.43], [-2.02, -3.33, 1.43], [1.19, 1.19, -2.67]]}]}, "structure": {"cell": {"a": 4.603, "c": 9.025}, "sites": [["Mg", "2a", 0, 0, 0], ["Ru", "4e", 0, 0, 0.3291], ["O", "4f", 0.3176, 0.3176, 0], ["O", "8j", 0.2986, 0.2986, 0.3253]], "relaxed_in": "r²SCAN", "starting_structure": "a calculated one from the Open Quantum Materials Database"}, "ground_state": {"method": "r²SCAN", "program": "dft", "energy_above_hull_meV_per_atom": 0, "magnetic_order": "antiferromagnetic"}, "notes_on_the_results": {"notes": ["Where the gap without exact exchange is narrow or closed, as it is here, HSE06's electronic permittivity can be far off.", "The remaining notes are on the crystal's structure and ground state.", "Without a U, the gap in r²SCAN of a compound with moments on an open d shell can be several times too narrow.", "The ground state leaves out spin–orbit coupling, which is strong on Ru, and can change or remove the moments, and with them the order and any gap."]}, "run_times": {"this_property": ["HSE06 single point (18 atoms, 75 k-points, spin-polarised): 76 s on 16 vCPUs (AMD EPYC).", "HSE06 DFPT permittivity and Born charges with their ground state (18 atoms, 75 k-points, spin-polarised): 17 min on 16 vCPUs (AMD EPYC).", "Together these used 4.9 vCPU-hours."]}}